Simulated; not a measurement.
{"formula": "FeV2Se4", "space_group": "C2/m", "property": "electric field gradients and quadrupole couplings", "method": {"name": "r²SCAN", "program": "dft", "known_error": "In our tests on 74 crystals, none a known magnet or with a U, 83 quadrupole couplings lay typically 10% from the measured ones, but small ones can be far off, and in four salts with nearly degenerate d orbitals Fe's Mössbauer splittings were mostly 1.6 to 3 times too large."}, "notes": ["The gradients are for atoms at rest. Vzz is the tensor's principal value of largest size. A coupling is the size of eQVzz/h, for the isotope's tabulated quadrupole moment Q (Stone, IAEA, INDC(NDS)-0833, 2021). A site's number counts its element's sites in the structure's order.", "The gradients are those of the magnetic state, whose order, uneven filling of the orbitals or slight distortion can give a site a gradient or an asymmetry that the structure's symmetry forbids. Where it makes a site's atoms differ, the largest is given. An NQR line leaves out the hyperfine field of that order, which would split it.", "The remaining notes are on the crystal's structure and ground state.", "r²SCAN can give a metal moments that are too large, or that the real one lacks, and can choose the wrong order."], "caution": "Some of these results are doubtful; see the notes after them.", "values": {"sites": {"Fe": {"Vzz_1e21_V_per_m2": -5.98, "asymmetry": 0.82}, "V": {"Vzz_1e21_V_per_m2": -2.16, "asymmetry": 0.45, "Vzz_axis": "at 74° to its shortest bond (to Se)", "isotope": "51V", "quadrupole_coupling_size_MHz": 2.72, "highest_NQR_line_MHz": 0.571}, "Se1": {"Vzz_1e21_V_per_m2": 7.62, "asymmetry": 0.41}, "Se2": {"Vzz_1e21_V_per_m2": -7.17, "asymmetry": 0.32}}}, "structure": {"cell": {"a": 13.112, "b": 3.661, "c": 6.394, "beta": 118.18}, "sites": [["Fe", "2a", 0, 0, 0], ["V", "4i", 0.2514, 0, 0.2862], ["Se", "4i", 0.1153, 0, 0.4535], ["Se", "4i", 0.366, 0, 0.0299]], "relaxed_in": "r²SCAN", "starting_structure": "a calculated one from the Materials Project"}, "ground_state": {"method": "r²SCAN", "program": "dft", "energy_above_hull_meV_per_atom": 37, "magnetic_order": "antiferromagnetic"}, "notes_on_the_results": {"notes": ["By Löwdin's projections, V's d orbitals hold 3.76 electrons, and dxy + dx²−y² − (dxz + dyz)/2 − dz² is −0.18, with z along the axis of Vzz. These counts move charge from anions to cations, so they compare only between sites with like neighbours, and to about 0.03 electron. A positive imbalance makes Vzz more positive, but uneven p orbitals, which aren't counted, often outweigh it.", "At Fe, Se1 and Se2, a coarser mesh of k-points may change the gradient by up to a quarter, or by 0.04 × 10²¹ V/m² where it is small.", "Where the asymmetry is near 1, Vzz's sign and axis say little.", "The remaining notes are on the crystal's structure and ground state.", "Another structure of this formula, one from the Materials Project in space group Cm, lies 12 meV per atom below the crystal.", "In its magnetic order, a distortion strains the crystal by up to 1.2% and shifts atoms by up to 0.05 Å, which is averaged out in the structure that is given.", "The ground state's bands, in r²SCAN, touch or overlap only slightly, and that functional can close a real gap."]}, "run_times": {"this_property": ["r²SCAN single point with electric field gradients, 2 runs (14 atoms, spin-polarised): 71 s (336 k-points) and 2.8 min (800 k-points) on 16 vCPUs (AMD EPYC).", "r²SCAN single point (14 atoms, 384 k-points, spin-polarised): 2.1 min on 16 vCPUs (AMD EPYC).", "Together these used 96 vCPU-minutes."]}}